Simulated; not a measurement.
{"series": "on several surfaces: first Ta(NtBu)(NEt₂)₃ binds at X–H and loses NEt₂ as HNEt₂; and in this step the grafted group loses NEt₂ as HNEt₂ to another X–H", "what_changes": "the surface", "about": "These values are gathered from the members' own records, and the series may have further members that aren't given here. A pair of members is compared in the methods that have both. The methods disagree on it if two put it in opposite orders, each by more than any stated margin, and it's otherwise too close to tell if one is within that margin. Signs are counted likewise. A percentage is null where the mean size is within the margin. Agreement between methods doesn't show that they're right.", "quantities": [{"quantity": "the barrier from the lowest earlier minimum on the surface to the saddle, in eV", "methods_and_checks": ["Plane-wave PAW DFT on slabs in the DFT code, with no zero-point terms. A learned potential proposed the structures, r²SCAN+rVV10 converged them, and any other method is a single point on those. This sort of step missed our check against measurements. Against 4 measured apparent activation energies, of silanes with silica's OH and of water with Al–CH₃, with zero-point terms added, r²SCAN+rVV10 was off by 0.27 eV on average (31% of their mean size), and too low in 2. On the same structures the error was 0.26 eV (30%) in HSE06-D3(BJ), 0.28 eV (33%) in rev-vdW-DF2, 0.48 eV (56%) in RPBE. Of 5 differences over 0.3 eV between those cases, r²SCAN+rVV10 had the right sign in 3, and was off by 0.45 eV (55%) on average. One reference was measured in supercritical CO₂, and one is our slope through two measured rates. No barrier of a metal precursor, or on a nitride, was checked. As a rough test of energies, one molecule's ligand exchanges in r²SCAN+rVV10 released this share of a whole cycle's measured heat, which includes the film's condensation: 72% for Al₂O₃. RPBE has no dispersion term, so can put a state that dispersion binds, as it does a large adsorbed molecule, far too high. The methods' agreement is therefore also counted without it."], "members": [{"member": "amorphous InGaZnO₄ with 6.9 OH per nm²", "note": "Its own record lists a doubt. It lies at whichever site of one amorphous patch its own search chose, so a difference from another member can be that of their sites.", "r²SCAN+rVV10": 0.95, "HSE06-D3(BJ)": 0.99, "rev-vdW-DF2": 0.88, "RPBE": 0.76}, {"member": "amorphous Ta₂O₅ with 4.7 OH per nm²", "note": "Its own record lists a doubt. Its step draws two distant sites together, and its energies may be far lower at a closer pair. It counts from a metastable form of the surface, which other members may not. It lies at whichever site of one amorphous patch its own search chose, so a difference from another member can be that of their sites.", "r²SCAN+rVV10": 0.52, "HSE06-D3(BJ)": 0.58, "rev-vdW-DF2": 0.44, "RPBE": 0.53, "ωB97M-V": 0.68}, {"member": "hydroxylated hexagonal La₂O₃(0001), with 10.0 OH per nm²", "note": "Its own record lists a doubt. Its step draws two distant sites together, and its energies may be far lower at a closer pair. Its largest rise ends at a product far above its lowest.", "r²SCAN+rVV10": 0.39, "HSE06-D3(BJ)": 0.46, "rev-vdW-DF2": 0.39, "RPBE": 0.79, "ωB97M-V": 0.51}], "agreement": {"margin": 0.03, "all methods but RPBE": {"on_each_member's_sign": {"agree": 3, "disagree": 0}, "on_each_pair's_order": {"agree": 3, "disagree": 0}}, "all methods": {"on_each_member's_sign": {"agree": 3, "disagree": 0}, "on_each_pair's_order": {"agree": 1, "disagree": 1, "too_close_to_tell": 1}}, "HSE06-D3(BJ) against r²SCAN+rVV10": {"on_each_member's_sign": {"agree": 3, "disagree": 0}, "on_each_pair's_order": {"agree": 3, "disagree": 0}, "mean_difference": 0.0567, "mean_absolute_difference_as_percent_of_the_mean_size": 9.1, "mean_absolute_difference_in_changes_between_members_as_percent_of_their_mean_size": 5.4}, "rev-vdW-DF2 against r²SCAN+rVV10": {"on_each_member's_sign": {"agree": 3, "disagree": 0}, "on_each_pair's_order": {"agree": 3, "disagree": 0}, "mean_difference": -0.05, "mean_absolute_difference_as_percent_of_the_mean_size": 8.1, "mean_absolute_difference_in_changes_between_members_as_percent_of_their_mean_size": 14.3}, "ωB97M-V against r²SCAN+rVV10": {"on_each_member's_sign": {"agree": 2, "disagree": 0}, "on_each_pair's_order": {"agree": 1, "disagree": 0}, "mean_difference": 0.14, "mean_absolute_difference_as_percent_of_the_mean_size": 30.8, "mean_absolute_difference_in_changes_between_members_as_percent_of_their_mean_size": 30.8}, "RPBE against r²SCAN+rVV10": {"on_each_member's_sign": {"agree": 3, "disagree": 0}, "on_each_pair's_order": {"agree": 1, "disagree": 1, "too_close_to_tell": 1}, "mean_difference": 0.0733, "mean_absolute_difference_as_percent_of_the_mean_size": 32.3, "mean_absolute_difference_in_changes_between_members_as_percent_of_their_mean_size": 105.4}}}, {"quantity": "the largest rise on the whole way from the reactants to the products, any desorption included, in eV", "methods_and_checks": ["Plane-wave PAW DFT on slabs in the DFT code, with no zero-point terms. A learned potential proposed the structures, r²SCAN+rVV10 converged them, and any other method is a single point on those. This sort of step missed our check against measurements. Against 4 measured apparent activation energies, of silanes with silica's OH and of water with Al–CH₃, with zero-point terms added, r²SCAN+rVV10 was off by 0.27 eV on average (31% of their mean size), and too low in 2. On the same structures the error was 0.26 eV (30%) in HSE06-D3(BJ), 0.28 eV (33%) in rev-vdW-DF2, 0.48 eV (56%) in RPBE. Of 5 differences over 0.3 eV between those cases, r²SCAN+rVV10 had the right sign in 3, and was off by 0.45 eV (55%) on average. One reference was measured in supercritical CO₂, and one is our slope through two measured rates. No barrier of a metal precursor, or on a nitride, was checked. As a rough test of energies, one molecule's ligand exchanges in r²SCAN+rVV10 released this share of a whole cycle's measured heat, which includes the film's condensation: 72% for Al₂O₃. RPBE has no dispersion term, so can put a state that dispersion binds, as it does a large adsorbed molecule, far too high. The methods' agreement is therefore also counted without it."], "members": [{"member": "amorphous InGaZnO₄ with 6.9 OH per nm²", "note": "Its own record lists a doubt. It lies at whichever site of one amorphous patch its own search chose, so a difference from another member can be that of their sites.", "r²SCAN+rVV10": 1.32, "HSE06-D3(BJ)": 1.24, "rev-vdW-DF2": 1.14, "RPBE": 0.76}, {"member": "amorphous Ta₂O₅ with 4.7 OH per nm²", "note": "Its own record lists a doubt. Its step draws two distant sites together, and its energies may be far lower at a closer pair. It counts from a metastable form of the surface, which other members may not. It lies at whichever site of one amorphous patch its own search chose, so a difference from another member can be that of their sites.", "r²SCAN+rVV10": 0.64, "HSE06-D3(BJ)": 0.58, "rev-vdW-DF2": 0.48, "RPBE": 0.53, "ωB97M-V": 0.73}, {"member": "hydroxylated hexagonal La₂O₃(0001), with 10.0 OH per nm²", "note": "Its own record lists a doubt. Its step draws two distant sites together, and its energies may be far lower at a closer pair. Its largest rise ends at a product far above its lowest.", "r²SCAN+rVV10": 1.19, "HSE06-D3(BJ)": 1.24, "rev-vdW-DF2": 1.01, "RPBE": 0.79, "ωB97M-V": 1.38}], "agreement": {"margin": 0.03, "all methods but RPBE": {"on_each_member's_sign": {"agree": 3, "disagree": 0}, "on_each_pair's_order": {"agree": 2, "disagree": 0, "too_close_to_tell": 1}}, "all methods": {"on_each_member's_sign": {"agree": 3, "disagree": 0}, "on_each_pair's_order": {"agree": 2, "disagree": 0, "too_close_to_tell": 1}}, "HSE06-D3(BJ) against r²SCAN+rVV10": {"on_each_member's_sign": {"agree": 3, "disagree": 0}, "on_each_pair's_order": {"agree": 2, "disagree": 0, "too_close_to_tell": 1}, "mean_difference": -0.03, "mean_absolute_difference_as_percent_of_the_mean_size": 6.0, "mean_absolute_difference_in_changes_between_members_as_percent_of_their_mean_size": 19.1}, "rev-vdW-DF2 against r²SCAN+rVV10": {"on_each_member's_sign": {"agree": 3, "disagree": 0}, "on_each_pair's_order": {"agree": 3, "disagree": 0}, "mean_difference": -0.173, "mean_absolute_difference_as_percent_of_the_mean_size": 16.5, "mean_absolute_difference_in_changes_between_members_as_percent_of_their_mean_size": 2.9}, "ωB97M-V against r²SCAN+rVV10": {"on_each_member's_sign": {"agree": 2, "disagree": 0}, "on_each_pair's_order": {"agree": 1, "disagree": 0}, "mean_difference": 0.14, "mean_absolute_difference_as_percent_of_the_mean_size": 15.3, "mean_absolute_difference_in_changes_between_members_as_percent_of_their_mean_size": 18.2}, "RPBE against r²SCAN+rVV10": {"on_each_member's_sign": {"agree": 3, "disagree": 0}, "on_each_pair's_order": {"agree": 2, "disagree": 0, "too_close_to_tell": 1}, "mean_difference": -0.357, "mean_absolute_difference_as_percent_of_the_mean_size": 34.0, "mean_absolute_difference_in_changes_between_members_as_percent_of_their_mean_size": 66.2}}}, {"quantity": "the reaction energy, in eV", "methods_and_checks": ["Plane-wave PAW DFT on slabs in the DFT code, with no zero-point terms. A learned potential proposed the structures, r²SCAN+rVV10 converged them, and any other method is a single point on those. This sort of step missed our check against measurements. Against 4 measured apparent activation energies, of silanes with silica's OH and of water with Al–CH₃, with zero-point terms added, r²SCAN+rVV10 was off by 0.27 eV on average (31% of their mean size), and too low in 2. On the same structures the error was 0.26 eV (30%) in HSE06-D3(BJ), 0.28 eV (33%) in rev-vdW-DF2, 0.48 eV (56%) in RPBE. Of 5 differences over 0.3 eV between those cases, r²SCAN+rVV10 had the right sign in 3, and was off by 0.45 eV (55%) on average. One reference was measured in supercritical CO₂, and one is our slope through two measured rates. No barrier of a metal precursor, or on a nitride, was checked. As a rough test of energies, one molecule's ligand exchanges in r²SCAN+rVV10 released this share of a whole cycle's measured heat, which includes the film's condensation: 72% for Al₂O₃. RPBE has no dispersion term, so can put a state that dispersion binds, as it does a large adsorbed molecule, far too high. The methods' agreement is therefore also counted without it."], "members": [{"member": "amorphous InGaZnO₄ with 6.9 OH per nm²", "note": "Its own record lists a doubt. It lies at whichever site of one amorphous patch its own search chose, so a difference from another member can be that of their sites.", "r²SCAN+rVV10": 1.32, "HSE06-D3(BJ)": 1.24, "rev-vdW-DF2": 1.14, "RPBE": -0.37}, {"member": "amorphous Ta₂O₅ with 4.7 OH per nm²", "note": "Its own record lists a doubt. Its step draws two distant sites together, and its energies may be far lower at a closer pair. It counts from a metastable form of the surface, which other members may not. It lies at whichever site of one amorphous patch its own search chose, so a difference from another member can be that of their sites.", "r²SCAN+rVV10": 0.33, "HSE06-D3(BJ)": 0.35, "rev-vdW-DF2": 0.14, "RPBE": -0.77, "ωB97M-V": 0.39}, {"member": "hydroxylated hexagonal La₂O₃(0001), with 10.0 OH per nm²", "note": "Its own record lists a doubt. Its step draws two distant sites together, and its energies may be far lower at a closer pair. Its largest rise ends at a product far above its lowest.", "r²SCAN+rVV10": 0.29, "HSE06-D3(BJ)": 0.32, "rev-vdW-DF2": 0.16, "RPBE": -1.16, "ωB97M-V": 0.37}], "agreement": {"margin": 0.03, "all methods but RPBE": {"on_each_member's_sign": {"agree": 3, "disagree": 0}, "on_each_pair's_order": {"agree": 2, "disagree": 0, "too_close_to_tell": 1}}, "all methods": {"on_each_member's_sign": {"agree": 0, "disagree": 3}, "on_each_pair's_order": {"agree": 2, "disagree": 0, "too_close_to_tell": 1}}, "HSE06-D3(BJ) against r²SCAN+rVV10": {"on_each_member's_sign": {"agree": 3, "disagree": 0}, "on_each_pair's_order": {"agree": 2, "disagree": 0, "too_close_to_tell": 1}, "mean_difference": -0.01, "mean_absolute_difference_as_percent_of_the_mean_size": 6.7, "mean_absolute_difference_in_changes_between_members_as_percent_of_their_mean_size": 10.7}, "rev-vdW-DF2 against r²SCAN+rVV10": {"on_each_member's_sign": {"agree": 3, "disagree": 0}, "on_each_pair's_order": {"agree": 2, "disagree": 0, "too_close_to_tell": 1}, "mean_difference": -0.167, "mean_absolute_difference_as_percent_of_the_mean_size": 25.8, "mean_absolute_difference_in_changes_between_members_as_percent_of_their_mean_size": 5.8}, "ωB97M-V against r²SCAN+rVV10": {"on_each_member's_sign": {"agree": 2, "disagree": 0}, "on_each_pair's_order": {"agree": 0, "disagree": 0, "too_close_to_tell": 1}, "mean_difference": 0.07, "mean_absolute_difference_as_percent_of_the_mean_size": 22.6, "mean_absolute_difference_in_changes_between_members_as_percent_of_their_mean_size": 50.0}, "RPBE against r²SCAN+rVV10": {"on_each_member's_sign": {"agree": 0, "disagree": 3}, "on_each_pair's_order": {"agree": 3, "disagree": 0}, "mean_difference": -1.41, "mean_absolute_difference_as_percent_of_the_mean_size": 218.6, "mean_absolute_difference_in_changes_between_members_as_percent_of_their_mean_size": 57.3}}}]}